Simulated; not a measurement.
{"formula": "Pd4InGa3", "space_group": "R3", "property": "electric field gradients and quadrupole couplings", "method": {"name": "r²SCAN", "program": "our DFT code", "known_error": "In our tests on 74 crystals, 83 quadrupole couplings of various elements lay typically 10% from the measured ones, and within 25% four times in five, though small ones can be far off."}, "notes": ["The gradients are for atoms at rest. Vzz is the tensor's principal value of largest size. A coupling is the size of eQVzz/h, for the isotope's tabulated quadrupole moment Q (Stone, IAEA, INDC(NDS)-0833, 2021). A site's number counts its element's sites in the structure's order.", "Spin–orbit coupling is left out, which can move the gradients at and beside In. In our tests it moved some heavy elements' by next to nothing, and Bi's in Bi₂Se₃ by over half."], "caution": "Some of these results are doubtful; see the notes after them.", "values": {"sites": {"Pd1": {"Vzz_1e21_V_per_m2": 1.28, "asymmetry": 0.0, "isotope": "105Pd", "quadrupole_coupling_size_MHz": 20.5, "highest_NQR_line_MHz": 6.14}, "Pd2": {"Vzz_1e21_V_per_m2": -1.56, "asymmetry": 0.42, "isotope": "105Pd", "quadrupole_coupling_size_MHz": 24.8, "highest_NQR_line_MHz": 7.22}, "In": {"Vzz_1e21_V_per_m2": -8.82, "asymmetry": 0.0, "isotope": "115In", "quadrupole_coupling_size_MHz": 165, "highest_NQR_line_MHz": 27.4}, "Ga": {"Vzz_1e21_V_per_m2": -6.4, "asymmetry": 0.16, "Vzz_axis": "towards a neighbouring Pd", "isotope": "69Ga", "quadrupole_coupling_size_MHz": 26.5, "highest_NQR_line_MHz": 13.3}}}, "structure": {"cell": {"a": 6.992, "c": 8.841}, "sites": [["Pd", "3a", 0, 0, 0], ["Pd", "9b", 0.0127, 0.7562, 0.4649], ["In", "3a", 0, 0, 0.6968], ["Ga", "9b", 0.1079, 0.3958, 0.9042]], "relaxed_in": "r²SCAN", "starting_structure": "a calculated one from the Open Quantum Materials Database"}, "ground_state": {"method": "r²SCAN", "program": "our DFT code", "energy_above_hull_meV_per_atom": 24, "magnetic_order": "none"}, "notes_on_the_results": {"notes": ["By Löwdin's projections, Ga's p orbital along the axis of Vzz holds 0.80 electrons, and the two across it 0.67 each on average. These counts move charge from anions to cations, so they compare only between sites with like neighbours, and to about 0.03 electron. In our tests an imbalance of under 0.2 electron followed the gradient poorly.", "The gradient at Pd1 and Pd2 is what is left of large parts that cancel. In our repeats of gradients over 0.3 × 10²¹ V/m² that passed our other checks, our DFT code's and VASP's sizes differed by over a quarter at 3 of 36 sites of Pd and 12 of 55 of Pt.", "At Pd1, Pd2 and In, a coarser mesh of k-points may change the gradient by up to a quarter, or by 0.04 × 10²¹ V/m² where it is small."]}, "run_times": {"this_property": ["Our DFT code, r²SCAN single point with electric field gradients, 2 runs (8 atoms): 24 s (1,458 k-points) and 50 s (3,456 k-points) on 16 vCPUs (AMD EPYC).", "Our DFT code, r²SCAN single point (8 atoms, 686 k-points): 55 s on 4 vCPUs (AMD EPYC).", "Together these used 23 vCPU-minutes."]}}